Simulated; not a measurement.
{"stack_from_the_bottom_up": "Ta(110) | Al(111)", "subject": "The electrical resistance and the adhesion of a clean, sharp join of two conductors, as at the floor of a via in a chip's wiring.", "series": ["Sharp joins with Ta(110) (what changes is the other conductor, and with it the match of the lattices)", "Sharp joins with Al(111) (what changes is the other conductor, and with it the match of the lattices)"], "method": {"structure": "Plane-wave PAW r²SCAN in our DFT code, at 0 K, with a smooth cutoff centred on 450 eV and no spin–orbit coupling. The slab has 54 atoms and 40 Å², with vacuum beyond it and a dipole correction. Its crystals share one plane lattice, at which each bulk was relaxed along the normal. Each lead's outer planes keep that bulk's spacing, and the upper ones move as one block. The rest was relaxed with 20 k-points in the plane and 0.2 eV of Gaussian smearing, without spin.", "search": "The learned potentials PET-MAD-XS and PET-MAD proposed forms, in 450 relaxations and short anneals. Those varied each crystal's translation and twin, and the number of each lead's atoms at its face (by whole formula units), which come from or go to its bulk. 2 of 2 independent searches ended within 0.01 J/m² of PET-MAD's lowest. r²SCAN relaxed 4 forms, and the lowest that kept both leads' crystals whole is given. The faces, their terminations and orientation, and the repeat were chosen, and not searched. The interfaces were kept sharp, so mixing and reaction weren't tried.", "resistance": "Landauer transmission at zero bias between two semi-infinite perfect crystals, from plane-wave PAW DFT in our DFT code, in r²SCAN, PBEsol, LAK (the meta-GGA of Lebeda, Aschebrock and Kümmel) and PBEsol+SOC (with spin–orbit coupling), all on one structure. The junction's potential comes from a slab of 103 atoms, with about 15 Å or more of each crystal, k-points that span 38 Å or more, a Gaussian smearing of 0.1 eV and no search for lower electronic states. Each crystal's potential comes from a bulk run of its own. The plane waves fade out smoothly around 330 eV in r²SCAN, 300 eV in PBEsol, 570 eV in LAK and 300 eV in PBEsol+SOC. The conductance per area, G, is averaged over the electrons' energies at 300 K, with the atoms at rest, and is summed over 128 inequivalent k-points in r²SCAN, on a fixed mesh of 18×14. With G₁ and G₂ the perfect crystals' ballistic conductances, the specific resistance is 1/G − (1/G₁ + 1/G₂)/2, a formula that takes the arriving electrons' directions to be randomised. 1 fΩ m² is 10⁻¹⁵ Ω m².", "adhesion": "The work of adhesion parts two materials. A bare lead is left with a perfect, pure face, for which any atoms come from or go to its bulk. Each half keeps the stack's plane lattice, and was shaken and relaxed by r²SCAN, with no search for reconstructions. The energies are single points with 42 k-points and 0.15 eV of smearing, extrapolated to none, each with a search for lower electronic states, which tries other magnetic orders in r²SCAN only. PBEsol and RPBE use r²SCAN's structures, scaled evenly to their own mean volume of the two leads."}, "checks_and_errors": {"resistance": "This method missed its lab check. On sharp joins of 27 pairs of elemental metals, the main method differed from the resistances measured in cold, mostly sputtered multilayers by a factor of 1.8 on average, with 16 too high, and several off by over threefold. A magnet counted by a quarter of the sum of its two spins' resistances. Without the 4 pairs that mix most in those samples the mean factor was 1.6. Where two pairs' measurements differ by over 75%, it ordered them rightly 83% of the time. Through a layer of h-BN it was many orders of magnitude under the one measurement, whose transferred sheet may not have been in clean contact. We found no usable measurement for a conducting liner, a residue or a compound's join. As a second code, SIESTA with TBtrans repeated 88 of our smaller junctions in PBEsol, on the same structures and by the same formula. Of those, 53 had a liner or residue, and 81 were drawn at random. It gave no result on 2 more. It hadn't finished 2 more. Our DFT code's whole resistance differed from SIESTA's by a median 1.9%, and by at most 17%.", "adhesion": "Works of adhesion missed our lab check, on 12 similar pairs, nearly all with Cu. Clean cells at 0 K differed from the measurements, most of which were made hot, by 99% of their size on average (10 too high).", "our_tests_of_these_stacks": "In 12 stacks, longer leads with refined k-points moved the resistance by under 4%, but by 9% through graphene. In eight, denser k-points moved the work by under 1%. Relaxing 4 Å more of each lead moved the work by up to 3%, and the resistance by up to 4% in six joins and by 5, 9 and 21% through three crystalline films. In 12 joins drawn at random, a search of twice the effort from another seed found a form over 0.01 J/m² lower once, by 0.02 J/m². Another orientation can change both values far more.", "limits": "A real join is often rough, mixed or contaminated. A small repeat has no widely spaced misfit dislocations, and fixes the crystals' orientation and strain."}, "layers_in_r²SCAN": {"lower Ta": {"crystal": "bcc", "surface_cells": 5, "principal_strains_in_the_plane_percent": [2.3, 1.3], "strain_along_the_normal_percent": -1.9}, "upper Al": {"crystal": "fcc", "surface_cells": 6, "principal_strains_in_the_plane_percent": [-1.3, -2.2], "strain_along_the_normal_percent": 1.4, "least_angle_between_its_closest_rows_and_those_of_the_crystal_below_deg": 19}, "atoms_added_to_the_lower_and_the_upper_lead's_perfect_face": [0, -1]}, "resistance": {"by_method": {"r²SCAN": {"specific_resistance_fOhm_m2": 1.12, "conductance_per_fOhm_m2": 0.5673, "perfect_crystal's_ballistic_conductance_per_fOhm_m2": {"lower Ta": 1.68, "upper Al": 1.44}, "percent_of_channels_reflected": {"lower Ta": 66.2, "upper Al": 60.5}, "percent_that_must_reflect_for_want_of_a_channel_at_the_same_wavevector_of_this_cell": {"lower Ta": 16.0, "upper Al": 2.0}, "change_in_the_resistance_on_every_other_k_point_percent": 1.2}, "PBEsol": {"specific_resistance_fOhm_m2": 0.995, "conductance_per_fOhm_m2": 0.6199, "perfect_crystal's_ballistic_conductance_per_fOhm_m2": {"lower Ta": 1.74, "upper Al": 1.51}, "percent_of_channels_reflected": {"lower Ta": 64.3, "upper Al": 59.0}, "percent_that_must_reflect_for_want_of_a_channel_at_the_same_wavevector_of_this_cell": {"lower Ta": 16.0, "upper Al": 3.0}, "change_in_the_resistance_on_every_other_k_point_percent": 0.4}, "LAK": {"specific_resistance_fOhm_m2": 1.22, "conductance_per_fOhm_m2": 0.5314, "perfect_crystal's_ballistic_conductance_per_fOhm_m2": {"lower Ta": 1.61, "upper Al": 1.41}, "percent_of_channels_reflected": {"lower Ta": 66.9, "upper Al": 62.3}, "percent_that_must_reflect_for_want_of_a_channel_at_the_same_wavevector_of_this_cell": {"lower Ta": 15.0, "upper Al": 3.0}, "change_in_the_resistance_on_every_other_k_point_percent": 2.2}, "PBEsol+SOC": {"specific_resistance_fOhm_m2": 1.01, "conductance_per_fOhm_m2": 0.6152, "perfect_crystal's_ballistic_conductance_per_fOhm_m2": {"lower Ta": 1.73, "upper Al": 1.51}, "percent_of_channels_reflected": {"lower Ta": 64.4, "upper Al": 59.3}, "percent_that_must_reflect_for_want_of_a_channel_at_the_same_wavevector_of_this_cell": {"lower Ta": 15.0, "upper Al": 3.0}, "change_in_the_resistance_on_every_other_k_point_percent": 0.5}}, "range_across_methods_as_percent_of_their_mean": 20.4, "what_it_adds_to_a_via_of_10_by_10_nm_in_r²SCAN_ohm": 11.2, "specific_resistance_if_the_join_scattered_every_electron_at_random_from_r²SCAN's_leads_fOhm_m2": 0.646}, "adhesion": {"lower Ta | upper Al": {"work_of_adhesion_J_m2": {"r²SCAN": 3.49, "PBEsol": 3.55, "RPBE": 2.98}, "work_functions_of_the_parted_faces_in_r²SCAN_eV": {"lower half": 4.79, "upper half": 4.11}}}, "with_copper_for_comparison": {"Ta(110) | Cu(111)": {"specific_resistance_fOhm_m2": {"r²SCAN": 0.887, "PBEsol": 0.807, "LAK": 1.02, "PBEsol+SOC": 0.823}, "work_of_adhesion_J_m2": {"r²SCAN": 3.51, "PBEsol": 3.65, "RPBE": 2.79}}, "Cu(111) | Al(111)": {"specific_resistance_fOhm_m2": {"r²SCAN": 0.381, "PBEsol": 0.328, "LAK": 0.408}, "work_of_adhesion_J_m2": {"r²SCAN": 2.55, "PBEsol": 2.68, "RPBE": 1.96}}}, "bonds_and_charges_in_r²SCAN": {"lower Ta | upper Al": {"spacing_of_the_two_first_layers_A": 2.17, "their_ranges_of_heights_A": [0.06, 0.06], "pairs_of_the_two_materials": {"Ta-Al": {"shortest_A": 2.72, "within_3.19_A": {"per_nm2": 37.5, "mean_A": 2.86}}}, "atoms_at_the_interface": {"lower Ta": {"Ta": {"atoms": 5}}, "upper Al": {"Al": {"atoms": 5}}}}, "the leads' deeper relaxed planes": {"lower Ta": {"Ta": {"atoms": 10}}, "upper Al": {"Al": {"atoms": 12}}}}, "structure": {"about": "The relaxed slab. Its first 10 atoms and its next 12 are perfect crystal, which the lower and the upper lead continue.", "cell_A": [[5.5649, 0.0, 0.0], [-1.4535, 7.1923, 0.0], [0.0, 0.0, 34.0]], "atoms_A": [["Ta", 0.532, 2.877, 8.792], ["Ta", 1.063, 5.754, 8.792], ["Ta", 3.048, 1.438, 8.792], ["Ta", 3.58, 4.315, 8.792], ["Ta", 0.0, 0.0, 8.792], ["Ta", 2.056, 3.596, 6.5], ["Ta", 2.587, 6.473, 6.5], ["Ta", 4.572, 2.158, 6.5], ["Ta", -0.461, 5.035, 6.5], ["Ta", 1.524, 0.719, 6.5], ["Al", 2.843, 1.184, 24.946], ["Al", 0.06, 1.184, 24.946], ["Al", 4.213, 3.582, 24.946], ["Al", 1.431, 3.582, 24.946], ["Al", 0.019, 5.979, 24.946], ["Al", 2.801, 5.979, 24.946], ["Al", 4.23, 1.982, 27.284], ["Al", 1.447, 1.982, 27.284], ["Al", 0.035, 4.379, 27.284], ["Al", 2.818, 4.379, 27.284], ["Al", 1.406, 6.777, 27.284], ["Al", 4.188, 6.777, 27.284], ["Ta", 1.511, 0.713, 15.611], ["Ta", 2.077, 3.591, 15.646], ["Ta", 2.592, 6.459, 15.641], ["Ta", 4.556, 2.132, 15.674], ["Ta", -0.439, 5.014, 15.655], ["Ta", 3.057, 1.436, 13.371], ["Ta", 3.586, 4.309, 13.379], ["Ta", -1.455, 7.181, 13.371], ["Ta", 0.53, 2.866, 13.379], ["Ta", 1.063, 5.745, 13.376], ["Ta", 4.573, 2.158, 11.077], ["Ta", -0.457, 5.028, 11.078], ["Ta", 1.524, 0.719, 11.076], ["Ta", 2.057, 3.593, 11.079], ["Ta", 2.589, 6.471, 11.078], ["Al", 4.18, 6.802, 20.378], ["Al", 1.407, 6.817, 20.239], ["Al", 1.473, 1.996, 20.233], ["Al", 4.277, 2.03, 20.093], ["Al", 2.774, 4.423, 20.282], ["Al", 0.003, 4.425, 20.122], ["Al", 1.469, 0.407, 22.595], ["Al", 4.227, 0.421, 22.593], ["Al", 2.841, 2.788, 22.558], ["Al", 0.038, 2.803, 22.549], ["Al", 4.198, 5.176, 22.605], ["Al", 1.393, 5.195, 22.596], ["Al", 3.02, 1.193, 17.826], ["Al", 3.71, 4.095, 17.819], ["Al", -1.368, 7.093, 17.777], ["Al", 0.615, 2.752, 17.8], ["Al", 1.211, 5.532, 17.834]]}, "run_times": ["r²SCAN relaxation of a bulk crystal, in our DFT code, 2 runs (1 atoms): 4 to 5 s each on 8 vCPUs (AMD EPYC).", "r²SCAN relaxation of the bulk crystals on their common plane lattice, in our DFT code (1 atoms): 33 s on 16 vCPUs (AMD EPYC).", "search for the stack's forms with the learned potentials PET-MAD-XS and PET-MAD, 2 runs (54 atoms): 276 to 393 s each on 16 vCPUs (AMD EPYC, Intel Xeon).", "r²SCAN relaxation of the stack, in our DFT code, 4 runs (54 to 55 atoms): 158 to 911 s each on 16 vCPUs (AMD EPYC 9755, Intel Xeon, Intel Xeon 6975P-C).", "r²SCAN single point of a strained bulk crystal, in our DFT code (1 atoms): 30 s on 16 vCPUs (AMD EPYC).", "r²SCAN single point, in our DFT code, 3 runs (25 to 54 atoms): 173 to 819 s each on 16 vCPUs (AMD EPYC, AMD EPYC 9755, Intel Xeon Platinum 8488C).", "r²SCAN relaxation of one of the parted halves, in our DFT code, 2 runs (25 to 30 atoms): 20 to 115 s each on 16 vCPUs (AMD EPYC 9755, Intel Xeon).", "PBEsol relaxation of a bulk crystal, in our DFT code (1 atoms): 6 s on 16 vCPUs (Intel Xeon).", "PBEsol relaxation of a bulk crystal, in our DFT code (1 atoms): 4 s on 8 vCPUs (AMD EPYC).", "PBEsol single point, in our DFT code, 3 runs (25 to 54 atoms): 59 to 325 s each on 16 vCPUs (Intel Xeon 6975P-C).", "RPBE relaxation of a bulk crystal, in our DFT code (1 atoms): 7 s on 16 vCPUs (AMD EPYC).", "RPBE relaxation of a bulk crystal, in our DFT code (1 atoms): 5 s on 8 vCPUs (AMD EPYC).", "RPBE single point, in our DFT code, 3 runs (25 to 54 atoms): 89 to 411 s each on 16 vCPUs (AMD EPYC 9755, Intel Xeon 6975P-C).", "PBEsol single point of a strained bulk crystal, in our DFT code (1 atoms): 37 s on 16 vCPUs (AMD EPYC 9755).", "RPBE single point of a strained bulk crystal, in our DFT code (1 atoms): 73 s on 16 vCPUs (AMD EPYC).", "r²SCAN transmission in our DFT code (103 atoms): 39 s on one H100.", "PBEsol transmission in our DFT code (103 atoms): 49 s on one H100.", "LAK transmission in our DFT code (103 atoms): 50 s on one H100.", "PBEsol+SOC transmission in our DFT code (103 atoms): 129 s on one H100."]}